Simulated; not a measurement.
{"formula": "ZrPdCuAl", "space_group": "P6_3mc", "property": "relaxed structure and formation energy", "method": {"name": "r²SCAN", "program": "dft", "known_error": "On alloys and other crystals with few anions or none in our tests, it missed measured formation enthalpies by 0.05 eV per atom and volumes by 1.5% on average. Its competing phases and elements may have used any of our builds. Put on one zero, their energies agreed within 0.13 meV per atom in nine of ten, but about one magnetic run in fifty ended in another state."}, "notes": ["A learned potential took the relaxation's first steps, and DFT finished it. No distortion of lower symmetry was looked for, except any that an order of spins or orbitals brings, so the crystal may be unstable against one.", "The hull is built from a list of measured and predicted phases of these elements, in the same method. Most of those were relaxed by a learned potential and then loosely by DFT, which in a few left the potential's cell as it was.", "In our tests the cohesive energies of 22 transition metals missed by 0.4 eV per atom on average, and a compound carries its elements' errors in proportion.", "The states at the Fermi level are averaged over about 0.1 eV.", "The formation energy is relative to ω-Zr (lower in r²SCAN than its usual form), fcc Pd (ferromagnetic in r²SCAN, unlike the real metal; the moments lower that metal by about 10 meV per Pd atom), fcc Cu and fcc Al.", "Our list of phases has no other structure of this formula, so none was compared."], "structure": {"cell": {"a": 4.273, "c": 8.234}, "sites": [["Zr", "2b", "1/3", "2/3", 0], ["Pd", "2b", "1/3", "2/3", 0.3357], ["Cu", "2b", "1/3", "2/3", 0.667], ["Al", "2a", 0, 0, 0.2509]], "relaxed_in": "r²SCAN", "before_relaxation": {"source": "a calculated one from the Open Quantum Materials Database", "space_group": "P6_3mc", "cell": {"a": 4.302, "c": 8.259}, "sites": [["Zr", "2b", "1/3", "2/3", 0], ["Pd", "2b", "1/3", "2/3", 0.336], ["Cu", "2b", "1/3", "2/3", 0.6659], ["Al", "2a", 0, 0, 0.251]]}}, "values": {"formation_energy_eV_per_atom": -0.607, "energy_above_hull_meV_per_atom": 28, "cohesive_energy_eV_per_atom": 4.93, "band_gap_eV": 0.0, "states_at_fermi_level_per_eV_per_atom": 0.64, "unenhanced_sommerfeld_coefficient_mJ_per_K2_per_mol_of_atoms": 1.5, "density_g_per_cm3": 7.35, "volume_Å3_per_atom": 16.28, "magnetic_order": "none", "dimensions_of_bonding": 3, "is_polar": true, "nearest_neighbours_Å": {"Cu–Al": 2.56, "Pd–Al": 2.56, "Zr–Cu": 2.74}, "neighbours": {"Zr": "4 Cu (1 at 2.74 and 3 at 2.82 Å), 4 Pd (1 at 2.76 and 3 at 2.81 Å) and 6 Al (3 at 3.21 and 3 at 3.22 Å)", "Pd": "3 Al at 2.56 Å, 4 Cu (1 at 2.73 and 3 at 2.83 Å) and 4 Zr (1 at 2.76 and 3 at 2.81 Å)", "Cu": "3 Al at 2.56 Å, 4 Pd (1 at 2.73 and 3 at 2.83 Å) and 4 Zr (1 at 2.74 and 3 at 2.82 Å)", "Al": "3 Cu at 2.56 Å, 3 Pd at 2.56 Å and 6 Zr (3 at 3.21 and 3 at 3.22 Å)"}, "lowest_mixture_of_other_formulas": [{"formula": "Zr3PdCu2Al3", "space_group": "P-62m", "share_of_atoms": 0.375, "formation_energy_eV_per_atom": -0.611, "structure_is_from": "OQMD"}, {"formula": "Zr6Pd16Al7", "space_group": "Fm-3m", "share_of_atoms": 0.345, "formation_energy_eV_per_atom": -0.877, "structure_is_by_analogy": true}, {"formula": "Zr6Cu16Al7", "space_group": "Fm-3m", "share_of_atoms": 0.173, "formation_energy_eV_per_atom": -0.39, "structure_is_from": "the Materials Project"}, {"formula": "ZrPdCu4", "space_group": "F-43m", "share_of_atoms": 0.107, "formation_energy_eV_per_atom": -0.342, "structure_is_from": "OQMD"}], "energy_above_that_mixture_meV_per_atom": 28}, "notes_on_the_results": {"notes": ["No lower state came from starting with parallel or opposed spins."]}, "run_times": {"relaxation_and_ground_state": ["The learned potential PET-MAD, first guess at the structure, which DFT may not use (8 atoms): 9 s on 4 vCPUs (AMD EPYC).", "r²SCAN single point, 8 runs (8 atoms): from 5 s (384 k-points, light settings) to 12 s (864 k-points) on 4 vCPUs (AMD EPYC), summing to 67 s.", "r²SCAN single point, 3 runs (16 atoms, spin-polarised, light settings): from 12 s (192 k-points) to 22 s (160 k-points) on 16 vCPUs, summing to 51 s.", "r²SCAN relaxation (8 atoms, 405 k-points, 5 steps): 10 s on 4 vCPUs (AMD EPYC).", "r²SCAN single point with band energies (8 atoms, 405 k-points, bands at 147 k-points): 13 s on 4 vCPUs (AMD EPYC).", "Together these used 20 vCPU-minutes."]}}